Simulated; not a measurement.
{"formula": "AuRhF5", "space_group": "C2/c", "property": "magnetic ground state among collinear orders", "method": {"name": "r²SCAN", "program": "dft", "known_error": "On insulators without a U in our tests, it told rightly whether a magnet has a net moment or is an antiferromagnet in 124 of 135, missed measured ordered moments by 0.4 μB on average, and gave an order to 9 of 22 that really have none. Its competing phases and elements may have used one too. Put on one zero, their energies agreed within 0.13 meV per atom in nine of ten, but about one magnetic run in fifty ended in another state."}, "notes": ["The moments are spins alone, and a site's is that within a sphere whose radius is about 0.4 of its atom's shortest bond.", "A label such as F2 counts that element's sites, in the structure's order.", "The values with spin–orbit coupling rest on a further run, with no atom moved and the spins started along c. All the others leave it out."], "caution": "Some of these results are doubtful; see the notes after them.", "structure": {"cell": {"a": 6.219, "b": 9.477, "c": 7.318, "beta": 102.2}, "sites": [["Au", "4e", 0, 0.3619, 0.25], ["Rh", "4a", 0, 0, 0], ["F", "4e", 0, 0.9194, 0.25], ["F", "8f", 0.0684, 0.1958, 0.4469], ["F", "8f", 0.1781, 0.4729, 0.9227]], "relaxed_in": "r²SCAN", "starting_structure": "a calculated one from the Alexandria database"}, "values": {"magnetic_order": "ferromagnetic", "kind_of_order_is_decided_in_this_method": true, "net_moment_μB_per_formula_unit": 1.0, "magnetisation_T": 0.11, "site_moments_μB": {"Au": 0.51, "Rh": 0.11, "F2": 0.07, "F3": 0.08}, "with_spin_orbit": {"sizes_of_spin_moments_μB": {"Au": 0.49}, "net_spin_moment_μB_per_formula_unit": 0.95}, "without_it_on_the_same_k_points": {"sizes_of_spin_moments_μB": {"Au": 0.51}, "net_spin_moment_μB_per_formula_unit": 1.0}, "list_of_orders": [{"order": "parallel spins", "energy_meV_per_magnetic_atom": 0}, {"order": "spins opposed in all of the Au–Au pairs at 4.50 Å, half at 4.77 Å and half at 5.67 Å", "energy_meV_per_magnetic_atom": 5.8}, {"order": "spins opposed in half of the Au–Au pairs at 4.50 Å, none at 4.77 Å and half at 5.67 Å", "energy_meV_per_magnetic_atom": 9.3}, {"order": "spins opposed in half of the Au–Au pairs at 4.50 Å, half at 4.77 Å and none at 5.67 Å", "energy_meV_per_magnetic_atom": 9.3}]}, "ground_state": {"method": "r²SCAN", "program": "dft", "energy_above_hull_meV_per_atom": 99}, "notes_on_the_results": {"notes": ["By their coarse meshes of k-points, the list's energies can be several meV off.", "This is the lowest state found from 12 collinear starts. The list's distances and energies, per Au, are from rougher runs with fewer k-points, on the structure relaxed from parallel spins. With the full k-points, and relaxed only where that promised a gain, the best other state lies 5.8 meV per Au higher. The list leaves out further states, from +10.6 up.", "Without a U, the gap in r²SCAN of a compound with moments on an open d shell can be several times too narrow."]}}